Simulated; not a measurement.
{"formula": "C32H24Br4N8O10Zn", "space_group": "P-1", "property": "orbital make-up of the electronic states", "method": {"name": "r²SCAN+rVV10, with Löwdin's projections of the states", "program": "our DFT code", "known_error": "In our tests on 61 crystals, our DFT code and VASP agreed within 0.05 eV on a centre and 1 point on a share nine times in ten, but another choice of orbitals often changes a share by 10 to 60% of itself, and typically moves a centre by 0.1 eV, or by 0.3 for an early metal's d and 0.7 for a metal's p."}, "notes": ["Our DFT code projects the states on free atoms' orbitals, made orthogonal by Löwdin's method, and our own script averages over energy, so counts and shares are approximate.", "A shell's centre is the mean energy of the middle 80% of its filled states, over all its element's atoms, and its marks are the means around their 10% and 90% points. Its count includes its share of the bonds, so a formally empty shell has one too.", "What a shell has below the lowest energy that is counted, as in the 2s bands of N, O and F, is left out, so its count can be short.", "In our tests against measurement (in arXiv:1505.05245 and arXiv:2007.11150), r²SCAN put the d states of Zn and Cd 1.6 to 3.2 eV too high.", "Energies are from the valence-band top, and states are counted down to −12 eV, or −17 for Zn 3d. A shell may have gaps between its marks, so its centre is a mean and needn't be a level. Weight in a distant band can pull a mark far out, and the centre too.", "The shares of the highest filled and the lowest empty state are means over any states that are degenerate with them. Those within 0.3 eV can differ, since a flatter band nearby can outweigh that state.", "The rest of the states lies in shells that aren't named, such as most elements' outer s, or in no orbital, as between the atoms. Most metals' empty p shells aren't projected on, so their neighbours' counts and shares take in part of that weight.", "These states are calculated without spin–orbit coupling, which would split Br 4p.", "The remaining notes are on the crystal's structure and ground state.", "The gap in r²SCAN+rVV10 is typically 20 to 30% too narrow, by our tests."], "values": {"filled_shells": {"Zn 3d": {"electrons_per_atom": 10.0, "centre_eV": -4.01, "lower_mark_eV": -5.3, "upper_mark_eV": -2.1}, "C 2p": {"electrons_per_atom": 2.5, "centre_eV": -5.06, "lower_mark_eV": -9.4, "upper_mark_eV": -1.1}, "O 2p": {"electrons_per_atom": 4.7, "centre_eV": -4.11, "lower_mark_eV": -8.1, "upper_mark_eV": -1.0}, "N 2p": {"electrons_per_atom": 3.4, "centre_eV": -3.9, "lower_mark_eV": -9.3, "upper_mark_eV": -0.8}, "H 1s": {"electrons_per_atom": 0.6, "centre_eV": -6.2, "lower_mark_eV": -9.6, "upper_mark_eV": -3.3}, "Br 4p": {"electrons_per_atom": 5.0, "centre_eV": -2.37, "lower_mark_eV": -5.5, "upper_mark_eV": -0.7}}, "shares_within_0.3_eV_of_the_valence_band_top_percent": {"C 2p": 35, "Br 4p": 30, "O 2p": 24, "N 2p": 5, "Zn 3d": 3, "the rest": 2}, "shares_within_0.3_eV_of_the_conduction_band_bottom_percent": {"C 2p": 64, "N 2p": 25, "O 2p": 8, "the rest": 3}, "shares_of_the_highest_filled_state_percent": {"Br 4p": 56, "C 2p": 39, "N 2p": 3, "O 2p": 1, "the rest": 1}, "shares_of_the_lowest_empty_state_percent": {"C 2p": 64, "N 2p": 23, "O 2p": 9, "the rest": 3}}, "structure": {"cell": {"a": 7.924, "b": 10.64, "c": 11.462, "alpha": 62.13, "beta": 77, "gamma": 83.96}, "sites": [["Zn", "1a", 0, 0, 0], ["C", "2i", 0.0091, 0.9624, 0.3971], ["C", "2i", 0.014, 0.5666, 0.6845], ["C", "2i", 0.0195, 0.9224, 0.285], ["C", "2i", 0.0986, 0.6738, 0.6869], ["C", "2i", 0.1063, 0.49, 0.6198], ["C", "2i", 0.1404, 0.0649, 0.5038], ["C", "2i", 0.1504, 0.0262, 0.4018], ["C", "2i", 0.1524, 0.2777, 0.9497], ["C", "2i", 0.1671, 0.4575, 0.2522], ["C", "2i", 0.2698, 0.7018, 0.6218], ["C", "2i", 0.2784, 0.527, 0.5581], ["C", "2i", 0.2797, 0.3755, 0.9147], ["C", "2i", 0.3281, 0.1664, 0.8369], ["C", "2i", 0.4223, 0.5399, 0.1906], ["C", "2i", 0.4396, 0.3648, 0.8385], ["C", "2i", 0.4637, 0.259, 0.7967], ["O", "2i", 0.0421, 0.9868, 0.815], ["O", "2i", 0.0888, 0.8064, 0.3012], ["O", "2i", 0.2146, 0.8675, 0.0493], ["O", "2i", 0.261, 0.5567, 0.253], ["O", "2i", 0.2809, 0.7112, 0.915], ["N", "2i", 0.1762, 0.1737, 0.9131], ["N", "2i", 0.2618, 0.3865, 0.1948], ["N", "2i", 0.36, 0.6312, 0.5574], ["N", "2i", 0.4267, 0.4384, 0.1564], ["H", "2i", 0.0308, 0.7336, 0.738], ["H", "2i", 0.0469, 0.4033, 0.6188], ["H", "2i", 0.0274, 0.2811, 0.0104], ["H", "2i", 0.1783, 0.8192, 0.1485], ["H", "2i", 0.2433, 0.7973, 0.0153], ["H", "2i", 0.2557, 0.7929, 0.8353], ["H", "2i", 0.2556, 0.4563, 0.9484], ["H", "2i", 0.3388, 0.7854, 0.6208], ["H", "2i", 0.3551, 0.4685, 0.5082], ["H", "2i", 0.3402, 0.0817, 0.8083], ["H", "2i", 0.3882, 0.6683, 0.8868], ["H", "2i", 0.4154, 0.7525, 0.2642], ["Br", "2i", 0.3226, 0.1608, 0.5111], ["Br", "2i", 0.3529, 0.0552, 0.2683]], "relaxed_in": "r²SCAN+rVV10", "starting_structure": "a measured one from the Crystallography Open Database"}, "ground_state": {"method": "r²SCAN+rVV10", "program": "our DFT code", "energy_above_hull_meV_per_atom": 301, "magnetic_order": "none"}, "notes_on_the_results": {"notes": ["The remaining notes are on the crystal's structure and ground state.", "Its volume ends 6% smaller than in the measured structure from which it began. The calculation leaves out thermal and zero-point expansion."]}, "run_times": {"this_property": ["Our DFT code, r²SCAN+rVV10 single point with density of states (79 atoms, 36 k-points, 252-point k-mesh for the density of states): 6.3 min on 16 vCPUs (AMD EPYC)."]}}